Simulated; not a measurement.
{"title": "A matched pair for the selective deposition of SiO₂: Si(OH)(OtBu)₃, with aniline as the inhibitor, on W(110) and on Si₃N₄", "precursor": "Si(OH)(OtBu)₃ [tris(tert-butoxy)(hydroxy)silane]", "inhibitor": "aniline", "co-reactant": "H₂O [water]", "series": ["Selective deposition: each precursor, after aniline, on two surfaces. The first is bare W(110), and the second is amorphous Si₃N₄ with 4.3 NH₂ and 4.3 NH per nm²"], "method": "Plane-wave PAW DFT, on periodic slabs. Learned potentials quenched any glass and proposed the poses and paths, and r²SCAN+rVV10 refined the lowest, so it gives the structures, bond lengths and charges. The other functionals' energies are single points on those structures, with hybrids only where the slab has a gap. A lower pose or path may exist, and only a few sorts of first reaction were searched. On a layer those were up to three sorts at what is left of the surface, and one attack on the inhibitor.", "known_errors": "Such calculations failed our test of whether they predict a measured selectivity. A kinetic rule, which we fixed beforehand, turned their energies into a call of growth on one surface, on the other, or with no selectivity. It was right for 22 of 50 published cases (44%), where always saying “no selectivity” is right for 25. Of the 25 selective cases it got 6 and had 3 backwards, and it called 9 of the other 25 selective. Where all the functionals agreed it was right for 19 of 38. On 24 further cases it got 11, as does that same guess. This tests the slabs, the energies and that rule together, and says nothing of any one energy's accuracy. The simpler comparisons of rates that are given here weren't tested themselves, and neither they nor the methods' agreement should be read as a forecast of whether or where a film grows. Each surface is one small, ideal patch, which is taken to stay as it is. A rate is that of the most reactive site that was found, however scarce, so a face with few such sites can seem as reactive as one with many. Steps, grain boundaries, dirt, later reactions, the precursor's decomposition in the gas and the growth of nuclei are left out, so a ratio of first steps' rates isn't a film's selectivity. This method's transition states missed our check against measurements: r²SCAN+rVV10 put 18 of 19, mostly of small molecules on silicon and metals, lower against the gas than experiments do, and was off by 0.38 eV on average (76% of their mean size, or 3.7 decades in a rate at 250 °C), and rev-vdW-DF2 by 0.30 eV (59%). A second check judged r²SCAN+rVV10's mean errors by pass marks that we fixed beforehand. Its measurements are mostly of small molecules, and its desorptions mostly of weakly bound ones, near 200 K. The 55 free-energy barriers to desorption from metals were 22% off, mostly too high, which passes, but is no better than guessing one value for all (rev-vdW-DF2 was 30% off, mostly too low, and misses). Without Au and Ag r²SCAN+rVV10's error is 32%, which would miss. The 31 on bare oxides and graphite were 18% off, which passes (rev-vdW-DF2 was 29% off, and misses). The 20 prefactors of desorption were 1.5 decades off, mostly too high, which only just passes, but is no better than guessing one value for all. The 16 free-energy barriers to a first reaction on metals were 26% off, mostly too low, which misses (rev-vdW-DF2 was 26% off, mostly too low, and misses). The 14 free-energy barriers to a layer's decomposition on metals were 51% off, mostly too high, which misses, and is no better than guessing one value for all (rev-vdW-DF2 was 50% off, and misses). The worst was four times too high, in a perfect layer that left its fragments no free site, and 3 more layers gave no value. The 10 chances that a precursor reacts at a collision were 4.2 decades off, too high in 8, which misses, and is no better than guessing one value for all (rev-vdW-DF2 was 4.0 decades off, too high in 8, and misses). About half of those references are our estimates from the dose that saturates a face, whereas the calculation is for its best site. The 12 chances that H₂ or CH₄ reacts at a collision with a metal were 1.6 decades off, too high in 12, which passes (rev-vdW-DF2 was 1.0 decades off, too high in 10, and passes). The 43 full layers' densities were 27% off, which misses. On metals the outcome was right for 42 of 43 molecules that react on heating, and 18 of 27 that leave whole, which misses. Another 5 of its slowest cases hadn't ended. No rate was checked for a precursor of Mo, Ru or Hf, on a native oxide, or for any precursor on a layer. The Si₃N₄ slab isn't in its lowest form. The values here count from the slab as it was prepared, unless they say otherwise.", "definitions": "Energies are electronic ones, in eV, with no zero-point term. A binding energy, a top and a reaction energy count from the surface and the molecule apart, and are negative where they lie lower. A reaction's top is its highest saddle, or what stands in for one, and its products may lie higher still. Its barrier is that top above the whole molecule's bound state, as it's given. No barrier was searched between that state and the gas or a path's start, so the desorption barrier is taken as the binding's size. A reaction's values are those of the site where its path was followed, and its product may lie lower at another. A table of the fastest reaction's rates takes each method's own fastest at each temperature. But on a layer each reaction's way in from the gas was followed too, and gives the top where it's the harder step. A layer's loss counts from the intact layer, with any co-reactant apart. It's that of one of the better-held molecules, so a weaker one may go sooner, and the last ones later. A method that has no value for it is given r²SCAN+rVV10's in the fates. Those and the uptakes are a freshly dosed layer's, before any co-reactant. A star marks what is bound to the surface, and ·H a molecule or ligand that has taken up a hydrogen.", "rates": {"about": "Rates are by transition-state theory, from each named method's energies on r²SCAN+rVV10's structures, with a value for each temperature. The spread is the range of the methods' logarithms. rev-vdW-DF2 and optB88-vdW are close kin, so their agreement shows little. Gases are ideal, with their translation, rigid rotation, symmetry number and spin. Calculated vibrations are r²SCAN+rVV10's harmonic ones, of the whole molecule and of the surface's light atoms that it engages. A small imaginary one counts as real, and any under 50 cm⁻¹ is raised to that. Estimated vibrations come from a rule of ours, which turns a gas's rigid motions into soft vibrations and is fitted to calculated ones, so their prefactors are only typical ones. On 919 calculated states, most of them outside that fit, it misses the free energy's thermal part by 12% on average (about 13-fold in a rate at 280 °C), and by far more with bulky ligands, so it's shifted to match a like calculated state where there is one. For a bulky precursor that is bonded or reacting on an insulator's layer, that shift instead comes from fits of ours to how tightly its structure is held, made on about 4,000 calculated states. With each face left out in turn, they miss those states' thermal part by 5% on average (about threefold in a rate at 250 °C). They're less sure in the most crowded states, and at a top that is no saddle. On a conductor's layer the same fits are used, and are less sure, since they were made on insulators. They're corrected there by half of their mean miss on the clean face, for that precursor or else for others. Every site is taken to cover 0.2 nm², to match the calculated one, to ignore its neighbours and to trap each molecule that strikes it while it's empty. Desorption follows from that by detailed balance. “At once” marks a constant over kT/h, about 10¹³ s⁻¹, where this theory fails and no spread is given. A reaction's rate is how fast an unreacted site is converted for good, if that were its only reaction. A product can fall back until its by-product leaves, or until a further step uses it up, which is assumed to take a second. Only the time that a site spends unreacted is counted, so a rate can exceed that step's. A layer's group that leaves as a molecule counts as lost only once it's in the gas. An H atom that splits off an arriving molecule on a metal is assumed not to return. The rate includes the wait for a molecule, so it can't exceed the collisions, and methods that all reach that limit may still differ on the barrier. Tunnelling, other conformers and a weakly bound molecule's free gliding are left out, so the spread isn't the whole error. These are single steps on an ideal face, and not rates of growth.", "celsius": [150, 250, 350], "pressures_Pa": {"precursor": 10, "inhibitor": 100, "co-reactant": 100}}, "surfaces": {"W(110)": {"is": "bare W(110)", "work_function_eV": {"r²SCAN+rVV10": 4.99}}, "Si₃N₄": {"is": "amorphous Si₃N₄ with 4.3 NH₂ and 4.3 NH per nm²", "note": "This is one patch of 1.2 nm² of one glass, whose sites differ from each other and from other patches'. Its top has tetrahedra that share an edge, which may be unusually reactive.", "slab's_band_edges_from_the_vacuum_eV": {"r²SCAN+rVV10": {"highest_filled": -4.53, "lowest_empty": -0.76}, "HSE06-D3(BJ)": {"highest_filled": -5.15, "lowest_empty": -0.75}}}}, "precursor_on_the_clean_surfaces": {"W(110)": {"cell": "1.13 nm², 64 atoms before the gas, 3×3 k-points and 540 eV", "doubts": ["Some of these results are doubtful; see the notes after them."], "whole_molecule": {"held_by": "2 bonds between its Si and the face's W and 4 bonds between its O and the face's W", "shortest_distances_Å": {"its Si to the face's W": 2.66, "its O to the face's W": 2.16}, "its_most_stretched_bond": "Si–O, by 22%", "bader_charge_of_the_bound_molecule_e": -1.03, "binding_energy_eV": {"r²SCAN+rVV10": -2.05, "rev-vdW-DF2": -1.57, "optB88-vdW": -1.61, "spread": "0.48 eV (23%)"}, "vibrations": "calculated", "desorption": {"log10_prefactor_per_second_at_250_C": 20.9, "log10_rate_constant_per_second": {"r²SCAN+rVV10": [-3.9, 0.8, 4.0], "rev-vdW-DF2": [1.8, 5.5, 7.9], "optB88-vdW": [1.3, 5.1, 7.6], "spread": [5.7, 4.7, 3.9]}}}, "fastest_reaction_by_r²SCAN+rVV10_at_250_C": {"equation": "Si(OH)(OtBu)₃ → Si(OH)(OtBu)₂* + OtBu*", "doubts": ["Some of these results are doubtful; see the notes after them."], "sort": "scission of its Si–OtBu bond", "lengths_at_its_top_Å": {"Si–O, parting": 1.96}, "bader_charge_of_the_gas's_atoms_at_its_end_e": -1.26, "reaction_energy_eV": {"r²SCAN+rVV10": -3.33, "rev-vdW-DF2": -2.8, "optB88-vdW": -2.87, "spread": "0.53 eV (16%)"}, "vibrations": "calculated and estimated", "log10_prefactor_per_second_at_250_C": 12.8, "notes_on_the_results": {"doubts": ["On its path the molecule comes near its periodic image, so the values include that contact.", "Its reaction energy is that of a lower form of the product, to which no way was calculated."]}}, "other_reactions": [{"equation": "Si(OH)(OtBu)₃ → Si(OtBu)₃* + OH*", "doubts": ["Some of these results are doubtful; see the notes after them."], "r²SCAN+rVV10": {"reaction_energy_eV": -2.61}, "notes_on_the_results": {"doubts": ["On its path the molecule comes near its periodic image, so the values include that contact."]}}, {"equation": "Si(OH)(OtBu)₃ → C₁₂H₂₇O₄Si* + H*, by C–H scission", "doubts": ["Some of these results are doubtful; see the notes after them."], "r²SCAN+rVV10": {"reaction_energy_eV": -2.7}, "notes_on_the_results": {"doubts": ["On its path the molecule comes near its periodic image, so the values include that contact."]}}], "notes_on_the_results": {"doubts": ["The bound molecule comes within 2.5 Å of its periodic image, so its energy includes that contact.", "The bound molecule has a bond far longer than in the gas (Si–O, by 22%), so it's only loosely called whole."]}}, "Si₃N₄": {"cell": "1.16 nm², 105 atoms before the gas, 1×1 k-points and 540 eV", "doubts": ["Some of these results are doubtful; see the notes after them."], "whole_molecule": {"held_by": "1 hydrogen bond between its H and the face's N and 1 hydrogen bond between its O and the face's H", "shortest_distances_Å": {"its H to the face's N": 1.81, "its O to the face's H": 2.13}, "its_most_stretched_bond": "O–H, by 4%", "bader_charge_of_the_bound_molecule_e": -0.05, "binding_energy_eV": {"r²SCAN+rVV10": -1.44, "rev-vdW-DF2": -1.31, "optB88-vdW": -1.69, "HSE06-D3(BJ)": -1.58, "ωB97M-V": -1.52, "spread": "0.38 eV (26%)"}, "vibrations": "calculated", "desorption": {"log10_prefactor_per_second_at_250_C": 19.6, "log10_rate_constant_per_second": {"r²SCAN+rVV10": [3.5, 6.6, 8.7], "rev-vdW-DF2": [5.0, 7.8, 9.7], "optB88-vdW": [0.6, 4.2, 6.7], "HSE06-D3(BJ)": [1.8, 5.3, 7.6], "ωB97M-V": [2.6, 5.8, 8.1], "spread": [4.4, 3.6, 3.0]}}}, "fastest_reaction_by_r²SCAN+rVV10_at_250_C": {"equation": "Si(OH)(OtBu)₃ → C₁₂H₂₇O₄Si* + H*, by O–H scission, opening one of the face's Si–N bonds", "doubts": ["Some of these results are doubtful; see the notes after them."], "sort": "scission of its O–H bond", "lengths_at_its_top_Å": {"O–H, parting": 1.91, "N–Si, parting": 1.84, "H–N, forming": 1.04, "O–Si, forming": 2.93}, "bader_charge_of_the_gas's_atoms_at_its_end_e": -0.44, "reaction_energy_eV": {"r²SCAN+rVV10": -1.85, "rev-vdW-DF2": -1.64, "optB88-vdW": -2.09, "HSE06-D3(BJ)": -1.88, "ωB97M-V": -1.95, "spread": "0.45 eV (24%)"}, "vibrations": "calculated", "log10_prefactor_per_second_at_250_C": 12.6, "notes_on_the_results": {"doubts": ["By r²SCAN+rVV10 at 250 °C its product mostly falls back, so its rate rests on the assumed further step, and would be higher if that is quicker.", "On its path the molecule comes near its periodic image, so the values include that contact.", "A path with a saddle 0.13 eV lower was passed over, for its poorer product or its other stages.", "Its reaction energy is that of a lower form of the product, to which no way was calculated."]}}, "other_reactions": [{"equation": "NH₂* + Si(OH)(OtBu)₃ → C₁₂H₂₇O₄Si* + NH₃", "doubts": ["Some of these results are doubtful; see the notes after them."], "r²SCAN+rVV10": {"reaction_energy_with_the_by_product_in_the_gas_eV": -1.51, "the_same_with_the_product_settled_to_a_lower_form_which_the_rates_do_not_use_eV": -1.71}, "notes_on_the_results": {"doubts": ["Another proposed path, which might be lower, came to nothing in DFT.", "On its path the molecule comes near its periodic image, so the values include that contact."]}}], "notes_on_the_results": {"doubts": ["The bound molecule comes within 2.7 Å of its periodic image, so its energy includes that contact."]}}}, "inhibitor_on_the_clean_surfaces": {"W(110)": {"cell": "1.13 nm², 64 atoms before the gas, 3×3 k-points and 510 eV", "whole_molecule": {"held_by": "10 bonds between its C and the face's W and 1 bond between its N and the face's W", "shortest_distances_Å": {"its C to the face's W": 2.19, "its N to the face's W": 2.28}, "its_most_stretched_bond": "C–C, by 6%", "bader_charge_of_the_bound_molecule_e": -1.12, "binding_energy_eV": {"r²SCAN+rVV10": -3.68, "rev-vdW-DF2": -3.2, "optB88-vdW": -2.91, "spread": "0.77 eV (21%)"}, "vibrations": "calculated", "desorption": {"log10_prefactor_per_second_at_250_C": 19.5, "log10_rate_constant_per_second": {"r²SCAN+rVV10": [-24.6, -16.1, -10.4], "rev-vdW-DF2": [-18.8, -11.5, -6.5], "optB88-vdW": [-15.3, -8.7, -4.2], "spread": [9.3, 7.4, 6.2]}}}, "fastest_reaction_by_r²SCAN+rVV10_at_250_C": {"equation": "aniline → NHPh* + H*, by N–H scission", "doubts": ["Some of these results are doubtful; see the notes after them."], "sort": "scission of its N–H bond", "lengths_at_its_top_Å": {"N–H, parting": 1.38}, "bader_charge_of_the_gas's_atoms_at_its_end_e": -1.82, "vibrations": "calculated", "log10_prefactor_per_second_at_250_C": 13.5, "notes_on_the_results": {"doubts": ["By r²SCAN+rVV10 at 250 °C its H could return within a second, so its rate holds only if that H is carried off.", "Its reaction energy is that of a lower form of the product, to which no way was calculated."]}}, "other_reactions": [{"equation": "aniline → C₆H₆N* + H*, by C–H scission"}]}, "Si₃N₄": {"cell": "1.16 nm², 105 atoms before the gas, 1×1 k-points and 510 eV", "whole_molecule": {"held_by": "1 hydrogen bond between its H and the face's N", "shortest_distances_Å": {"its H to the face's N": 2.11}, "bader_charge_of_the_bound_molecule_e": -0.02, "binding_energy_eV": {"r²SCAN+rVV10": -0.89, "rev-vdW-DF2": -0.82, "optB88-vdW": -0.97, "HSE06-D3(BJ)": -0.98, "ωB97M-V": -0.91, "spread": "0.16 eV (18%)"}, "vibrations": "calculated", "desorption": {"log10_prefactor_per_second_at_250_C": 17.1, "log10_rate_constant_per_second": {"r²SCAN+rVV10": [7.8, 9.6, 10.8], "rev-vdW-DF2": [8.7, 10.3, 11.4], "optB88-vdW": [6.8, 8.8, 10.1], "HSE06-D3(BJ)": [6.8, 8.8, 10.1], "ωB97M-V": [7.6, 9.4, 10.7], "spread": [1.9, 1.5, 1.3]}}}, "fastest_reaction_by_r²SCAN+rVV10_at_250_C": {"equation": "aniline → NHPh* + H*, by N–H scission, opening one of the face's Si–N bonds", "sort": "scission of its N–H bond", "lengths_at_its_top_Å": {"N–H, parting": 1.36, "N–Si, parting": 1.89, "H–N, forming": 1.26, "N–Si, forming": 2.05}, "bader_charge_of_the_gas's_atoms_at_its_end_e": -0.46, "vibrations": "calculated", "log10_prefactor_per_second_at_250_C": 11.9}, "other_reactions": [{"equation": "NH₂* + aniline → NHPh* + NH₃", "r²SCAN+rVV10": {"reaction_energy_with_the_by_product_in_the_gas_eV": -0.27}}]}}, "inhibitor_layers": {"W(110)": {"form": "a layer of C₆H₆N from aniline, held by N–W and C–W bonds (aniline → C₆H₆N* + ½ H₂)", "molecules_in_the_cell": 4, "molecules_per_nm2": 2.7, "height_Å": 3.5, "bonds_to_the_face": {"N–W": {"for_each_molecule": 2.0, "mean_Å": 2.21}, "C–W": {"for_each_molecule": 6.0, "mean_Å": 2.4}}, "share_of_the_face_hidden_from_above": 0.9, "widest_opening_from_above_Å": 1.9, "widest_opening_with_one_missing_Å": 4.2, "energy_of_adding_the_first_eV": {"r²SCAN+rVV10": -3.16, "rev-vdW-DF2": -2.84, "optB88-vdW": -2.62, "spread": "0.54 eV (17%)"}, "loss_by_H₂O": {"equation": "C₆H₆N* + H₂O → aniline + OH*", "doubts": ["Some of these results are doubtful; see the notes after them."], "note": "In r²SCAN+rVV10 its top is crossed far faster than this, and the rate is set by the escape of what leaves.", "vibrations": "calculated", "notes_on_the_results": {"doubts": ["The layer is crowded, in that its weakest molecule gains 1.6 eV less than a lone one in r²SCAN+rVV10. Any one molecule's loss can relieve that, so a fast loss may only thin the layer."]}}}, "Si₃N₄": {"no_layer": "No layer was built, since by r²SCAN+rVV10 the whole molecule leaves within a second even at 100 °C, and no reaction that was found would leave a lasting product within an hour at 1 kPa and up to 400 °C."}}, "precursor_on_a_full_layer": {"W(110)": {"cell": "1.48 nm², with 136 atoms in the slab and its layer, 2×2 k-points and a cutoff of 540 eV", "not_searched": ["The clean face's reaction Si(OH)(OtBu)₃ → C₁₂H₂₇O₄Si* + H*, by C–H scission wasn't searched here."], "whole_molecule": {"held_by": "no bond or hydrogen bond, going by distances", "shortest_distances_Å": {"its H to an inhibitor's H": 1.98}, "height_of_its_Si_above_the_undisturbed_layer's_highest_heavy_atom_Å": 0.4, "bader_charge_of_the_bound_molecule_e": -0.05, "binding_energy_eV": {"r²SCAN+rVV10": -1.13, "rev-vdW-DF2": -0.95, "optB88-vdW": -1.31, "spread": "0.36 eV (32%)"}, "vibrations": "estimated", "desorption": {"log10_prefactor_per_second_at_250_C": 19.7, "log10_rate_constant_per_second": {"r²SCAN+rVV10": [7.5, 9.9, 11.4], "rev-vdW-DF2": [9.7, 11.6, 12.9], "optB88-vdW": [5.4, 8.1, 10.0], "spread": [4.3, 3.5, 2.9]}}}, "fastest_reaction_by_r²SCAN+rVV10_at_250_C": {"equation": "[C₆H₆N]* + Si(OH)(OtBu)₃ → OH* + [C₆H₆N]Si(OtBu)₃*, where the inhibitor's group is in square brackets", "doubts": ["Some of these results are doubtful; see the notes after them."], "sort": "an attack at the N that anchors the inhibitor, with a ligand going to the face's W", "lengths_at_its_top_Å": {"Si–O, parting": 1.73, "Si–N, forming": 2.1}, "reaction_energy_eV": {"r²SCAN+rVV10": -0.69, "rev-vdW-DF2": -0.44, "optB88-vdW": -0.8, "spread": "0.36 eV (52%)"}, "vibrations": "estimated", "log10_prefactor_per_second_at_250_C": 10.2, "notes_on_the_results": {"doubts": ["By r²SCAN+rVV10 at 250 °C its product mostly falls back, so its rate rests on the assumed further step, and would be higher if that is quicker.", "Its saddle wasn't followed down to the reactants and the products."]}}}}, "precursor_on_a_layer_with_one_molecule_missing": {"W(110)": {"cell": "1.48 nm², with 123 atoms in the slab and its layer, 2×2 k-points and a cutoff of 540 eV", "not_searched": ["The clean face's reaction Si(OH)(OtBu)₃ → C₁₂H₂₇O₄Si* + H*, by C–H scission wasn't searched here."], "whole_molecule": {"held_by": "hydrogen bonding of its O to an inhibitor's H", "shortest_distances_Å": {"its O to an inhibitor's H": 2.23}, "height_of_its_Si_above_the_undisturbed_layer's_highest_heavy_atom_Å": 1.8, "bader_charge_of_the_bound_molecule_e": -0.11, "binding_energy_eV": {"r²SCAN+rVV10": -1.57, "rev-vdW-DF2": -1.34, "optB88-vdW": -1.7, "spread": "0.36 eV (23%)"}, "vibrations": "estimated", "desorption": {"log10_prefactor_per_second_at_250_C": 19.7, "log10_rate_constant_per_second": {"r²SCAN+rVV10": [2.2, 5.6, 7.8], "rev-vdW-DF2": [5.1, 7.9, 9.7], "optB88-vdW": [0.7, 4.4, 6.8], "spread": [4.4, 3.5, 2.9]}}}, "other_reactions": [{"equation": "Si(OH)(OtBu)₃ → Si(OtBu)₃* + OH*", "r²SCAN+rVV10": {"reaction_energy_eV": -0.03}, "notes_on_the_results": {"doubts": ["It rises to its products, with no saddle.", "At 250 °C its product mostly falls back."]}}, {"equation": "Si(OH)(OtBu)₃ → Si(OH)(OtBu)₂* + OtBu*", "r²SCAN+rVV10": {"reaction_energy_eV": 0.15}}]}}, "comparison": {"about": "These are calculated steps on ideal slabs, and no forecast of whether or where a film grows, even where the methods agree. A rule that we built on such steps called 22 of 50 published cases of selective deposition rightly (44%), where always saying “no selectivity” gets 25. What follows comes from the same states as the rates above. The precursor's uptake is how often an empty site gains it for at least a second. Where the bound molecule stays that long, every collision is assumed to count, less any that a calculated saddle before that state turns back. Otherwise it's the collisions times the chance of its likeliest reaction that leaves its central atom there. It has a range where a product can fall back or carry that atom off, or where the whole molecule, if it ignored its neighbours, would fill most sites but leaves within a second, as the further step that uses that state up takes a second or no time. Where r²SCAN+rVV10 has a by-product leave within that second, its calculated exit is the further step, and gives no range. By our own criterion the inhibitor stays where a lone molecule takes the layer's form within 100 s at 100 Pa, and then can't return to the gas within a second. A form that loses an H to a metal, or an acidic one to a bare metallic nitride's N or a metal's adsorbed O (whose hop to the metal is assumed), stays instead unless it's over 0.2 eV uphill in free energy, with that H adsorbed or gone as H₂ at 0.1 Pa, and always where we lack the H's energy. The layer is then taken to be complete, unless heat removes one of its molecules, or takes one over the top of a scission on a metal (other than a β hydrogen's), within a second, which may only thin it, and the precursor then has no rate. Nor has it where a form that wouldn't last crosses such a top, or loses one of two fragments other than H, sooner than it returns to the gas. Otherwise, where no form stays the surface is taken to be clean, though a few molecules may still break there, and where only another form does, whose layer wasn't calculated, the precursor has no rate. A layer is full by our own cut-off on what a further molecule gains, and a missing molecule's site is as it was before the inhibitor came. Further bonds, cross-links and reactions of a molecule's leftover ligands are left out, and only a few sorts of loss were searched. A form that has given off a by-product is assumed not to return, though on a hydroxylated oxide it might, by taking a neighbouring OH's proton.", "the_inhibitor's_fate": {"W(110)": {"note": "These leave out its decomposition, which has no calculated rate.", "r²SCAN+rVV10": ["stays unless it decomposes", "stays unless it decomposes", "stays unless it decomposes"], "rev-vdW-DF2": ["stays unless it decomposes", "stays unless it decomposes", "stays unless it decomposes"], "optB88-vdW": ["stays unless it decomposes", "stays unless it decomposes", "stays unless it decomposes"]}, "Si₃N₄": {"r²SCAN+rVV10": ["reacts too slowly to stay", "reacts too slowly to stay", "reacts too slowly to stay"], "rev-vdW-DF2": ["reacts too slowly to stay", "reacts too slowly to stay", "reacts too slowly to stay"], "optB88-vdW": ["reacts too slowly to stay", "reacts too slowly to stay", "reacts too slowly to stay"], "HSE06-D3(BJ)": ["reacts too slowly to stay", "reacts too slowly to stay", "reacts too slowly to stay"], "ωB97M-V": ["reacts too slowly to stay", "reacts too slowly to stay", "reacts too slowly to stay"]}}, "log10_of_the_precursor's_uptake_on_W(110)_over_that_on_Si₃N₄": {"without the inhibitor": {"r²SCAN+rVV10": ["0.0 to 1.6", 3.5, "3.3 to 6.1"], "rev-vdW-DF2": [2.5, "3.2 to 5.5", "3.8 to 7.8"], "optB88-vdW": [0.0, "0.1 to 1.1", "0.6 to 4.1"], "spread": [2.5, 4.4, 3.7]}}, "at_250_C": {"the inhibitor": "By r²SCAN+rVV10, on W(110) the inhibitor stays unless it decomposes, and on Si₃N₄ it reacts too slowly to stay. On W(110) no rate is given for the layer's loss by heat.", "without the inhibitor": "By r²SCAN+rVV10, on W(110) the precursor is taken up by reacting (Si(OH)(OtBu)₃ → Si(OH)(OtBu)₂* + OtBu*), at about 10^4 s⁻¹. On Si₃N₄ the precursor is taken up by reacting (Si(OH)(OtBu)₃ → C₁₂H₂₇O₄Si* + H*, by O–H scission, opening one of the face's Si–N bonds), at about 10^1 s⁻¹. On Si₃N₄ that reaction may have an easier way than the one that is given, so the rate may be too low. Its calculated uptake is at least tenfold faster on W(110) by r²SCAN+rVV10 and rev-vdW-DF2, but left undecided between the two by optB88-vdW. It's over 1 s⁻¹ on both by r²SCAN+rVV10 and optB88-vdW."}}, "run_times": {"about": "Measured hours of all the calculations that this pair draws on, most of which other records share. A card is a GPU.", "programs": ["dft", "dft", "PET-MAD-S 1.6.0", "simple-dftd3 1.7"], "r²SCAN+rVV10": {"core_hours": 1802.78}, "rev-vdW-DF2": {"core_hours": 179.48}, "optB88-vdW": {"core_hours": 190.13}, "HSE06-D3(BJ)": {"core_hours": 24.65, "card_hours": 0.05}, "ωB97M-V": {"core_hours": 59.14, "card_hours": 0.09}, "searches, and other runs": {"core_hours": 687.28, "card_hours": 0.4}}}